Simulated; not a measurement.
{"formula": "TaFePd6", "space_group": "P4/mmm", "property": "altermagnetism and spin splitting", "method": {"name": "r²SCAN", "program": "dft", "known_error": "Its classing of a given order agreed with a second analysis for all 137 antiferromagnets in our tests, so it is as sure as the calculated order and structure."}, "notes": ["The values leave out spin–orbit coupling.", "The remaining notes are on the crystal's structure and ground state.", "r²SCAN can give a metal moments that are too large, or that the real one lacks, and can choose the wrong order."], "structure": {"cell": {"a": 5.521, "c": 3.884}, "sites": [["Ta", "1a", 0, 0, 0], ["Fe", "1c", 0.5, 0.5, 0], ["Pd", "2f", 0, 0.5, 0], ["Pd", "4k", 0.2491, 0.2491, 0.5]], "relaxed_in": "r²SCAN", "starting_structure": "a calculated one from the Alexandria database"}, "values": {"is_altermagnet": false, "largest_spin_moment_within_a_sphere_μB": 3.59}, "ground_state": {"method": "r²SCAN", "program": "dft", "energy_above_hull_meV_per_atom": 0, "magnetic_order": "antiferromagnetic"}, "notes_on_the_results": {"notes": ["In the calculated order, spins are opposed in all of the Fe–Fe pairs at 3.88 Å and in all at 5.52 Å. The real crystal's pattern can be another.", "It isn't an altermagnet, since a translation takes one spin's atoms to the other's, which makes the two spins' bands the same at every k-point. None of the orders that were searched is one."]}}